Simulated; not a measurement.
{"formula": "La5Sb2As2", "space_group": "Cmce", "property": "plasma frequency and Fermi velocity", "method": {"name": "r²SCAN+rVV10", "program": "The DFT code and BoltzTraP2 26.3.1", "known_error": "In our tests on 28 metals, its plasma frequencies missed the measured ones by 13% in the median and were mostly too high, most of all in the magnets Fe and FeSn, at 1.7 and 2.6 times the measured."}, "notes": ["BoltzTraP2 interpolated the bands from 558 irreducible k-points. The sums over the Fermi surface are at 300 K, without spin–orbit coupling. The plasma frequency is Drude's, unscreened. All electrons are taken to have one mean free path λ, which isn't calculated. Correlations that make electrons heavier are left out."], "structure": {"cell": {"a": 15.898, "b": 8.278, "c": 8.388}, "sites": [["La", "4a", 0, 0, 0], ["La", "16g", 0.1297, 0.1594, 0.3425], ["Sb", "8d", 0.2015, 0, 0], ["As", "8f", 0, 0.1485, 0.6476]], "relaxed_in": "r²SCAN+rVV10", "starting_structure": "a calculated one from the Alexandria database"}, "values": {"plasma_frequency_eV": 2.0, "rms_fermi_velocity_1e5_m_per_s": 2.29, "resistivity_times_mean_free_path_1e-16_ohm_m2": 30.3, "lowest_plasma_frequency_eV": 1.8, "highest_plasma_frequency_eV": 2.26, "resistivity_times_mean_free_path_along_best_axis_1e-16_ohm_m2": 24.0, "resistivity_times_mean_free_path_along_worst_axis_1e-16_ohm_m2": 37.1}, "ground_state": {"method": "r²SCAN+rVV10", "program": "dft", "energy_above_hull_meV_per_atom": 88, "magnetic_order": "none"}, "notes_on_the_results": {"notes": ["The plasma frequency is 2.26 eV along b, 1.91 along c and 1.80 along a, with a root mean square of 2.00. On their own k-mesh, these sums have 0.89 states per eV and atom at the Fermi level.", "The resistivity times λ is 24.0 × 10⁻¹⁶ Ω m² along b, 32.8 along c and 37.1 along a, with a harmonic mean of 30.3."]}, "run_times": {"this_property": ["r²SCAN+rVV10 single point with band energies, 7 runs (18 atoms, 90 k-points): from 27 s (bands at 36 k-points) to 4.4 min (bands at 320 k-points) on 16 vCPUs (Intel Xeon), summing to 16 min.", "BoltzTraP2, band interpolation and Boltzmann transport, 4 runs (18 atoms, 8 bands): from 2 s (36 irreducible k-points) to 3 s (558 irreducible k-points) on 4 vCPUs (AMD EPYC), summing to 9 s.", "Together these used 4.2 vCPU-hours."]}}